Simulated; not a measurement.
{"material": "amorphous SiO₂/largely crystalline HfO₂ with an oxide layer of 50% Li and 50% Sr", "family": "dipole layers between amorphous silica and largely crystalline hafnia", "design": {"dopant": "Sr", "codopant": "Li", "share": 50}, "added_cations_1e14_per_cm2": {"Li": 3.63, "Sr": 3.63}, "method": "Learned potentials made this structure. NEP89 quenched the two films, and PET-MAD relaxed them, and then, with every mass set to 25 u, melted the middle of the stack at 5000 K, held it at 3200 K for 4.5 ps, cooled it to 1400 K in 9 ps and then to 100 K, and relaxed it. r²SCAN at 500 eV (PAW, Γ point, dipole correction) then relaxed it for up to 12 steps, towards 0.12 eV/Å. Atoms tagged 0 stayed where the potentials put them, and those tagged 2 moved as one body. The undoped stacks' and crystalline oxides' values were calculated beforehand in the DFT code, with the same PAW files. A threshold shift is the vacuum step of a blank, which is the same stack with a layer of HfO₂, less this stack's.", "check_against_measurements": "This method missed its check: for six elements, differences between mean shifts were 0.32 V off, where 0.25 was allowed and predicting no change gives 0.44. That supports a large change's direction, and not its size. The other quantities are unchecked. No measured shift was compared for Li. Measured with Sr alone, in other stacks: the most negative of five caps of unknown dose (Kirsch et al., Applied Physics Letters, 2008), whose shifts were 0.25 to 0.6 V in size (Sivasubramani et al., VLSI Symposium 2007).", "limits": "There is no silicon channel, gate metal or fixed charge, and the layer was put at the interface by hand. The potentials have no explicit long-range electrostatics. PET-MAD's energies favour large dipoles more than r²SCAN's do, so it probably exaggerates differences between layers. The slab's free faces can set its gap. The melt's height is fixed by an assumed volume for each oxide, which the added thickness mostly repeats.", "note": "This is one small glass. Its step scatters from glass to glass by 0.6 to 1.2 V, depending on the layer, so only the mean of many is a prediction. A state's shares are as the DFT code divides it among the atoms, and another division would give other shares.", "zero_of_the_shifts": "The blank only adds HfO₂ to HfO₂, which should shift nothing, yet its vacuum step lies 0.26 ± 0.05 V from that of the stack with no layer, for an unknown cause. So the zero of these shifts is unsure by about that much, and those from the blank were mostly more negative than the measured ones.", "threshold_shift_of_all_cells_V": {"mean": -0.884, "standard_error": 0.082, "cells": 128, "mean_from_the_stack_with_no_layer": -0.619}, "r2SCAN": {"vacuum_step_hafnia_less_silica_eV": -1.425, "slab_gap_eV": 4.159, "highest_filled_state_shares": {"O": 0.94, "Si": 0.04, "Hf": 0.0, "Sr": 0.01, "Li": 0.0}, "lowest_empty_state_shares": {"O": 0.39, "Si": 0.0, "Hf": 0.61, "Sr": 0.0, "Li": 0.0}, "threshold_shift_V": -0.193, "largest_force_left_eV_per_angstrom": 0.108, "dopants": {"Li": {"effective_coordination_number": 2.75, "oxygen_bond_angstrom": 1.892, "share_of_its_oxygens_on_Si": 0.7, "share_of_its_oxygens_on_Hf": 0.5}, "Sr": {"effective_coordination_number": 5.55, "oxygen_bond_angstrom": 2.551, "share_of_its_oxygens_on_Si": 0.78, "share_of_its_oxygens_on_Hf": 0.28}}, "Si_O_Si_bridges": 42, "oxygens_on_one_Si": 12, "O_O_bonds": 0}, "structure_from_the_learned_potentials": {"cell_angstrom": [10.5, 10.5, 29.0], "elements": "O O O O O O Si Si O Si Si O Si Si O O O Si O O O O O Si O Si O O O O O O Si O O Si Si Si O Si O O O O Si O O O Si O O Si Si Si O Si O O O Si O Si O O O Si O O O Si O O O Hf O Hf O O Hf O O O O O Hf Hf O O O O O O Hf O Hf O O O O Hf O O O O O O Hf Hf Hf Hf O O Hf O O O Hf Hf O O O Hf O O O Hf Hf Hf O Hf O O O Hf Hf O O Hf O O O O O Hf O Sr O Li Li O Li O Sr Sr Sr O O Li", "tags": "01001011010111000000111110000110010111011001010100001110001000111111111121122112221212221211211211112221111212112222212221212222212112111211211111111111111111", "positions_angstrom": [[6.141, 8.973, 7.713], [10.496, 3.136, 12.504], [9.391, 1.949, 9.473], [10.166, 5.298, 6.667], [0.868, 7.73, 10.256], [6.963, 2.756, 8.826], [8.339, 3.198, 9.625], [2.349, 8.382, 13.07], [1.742, 6.793, 5.895], [4.653, 8.764, 10.866], [8.683, 5.002, 7.273], [8.552, 0.215, 11.533], [8.893, 3.436, 12.676], [2.702, 0.322, 14.653], [5.403, 3.307, 6.868], [3.148, 7.397, 8.072], [1.824, 9.548, 8.396], [3.17, 6.574, 6.667], [3.683, 3.306, 8.846], [4.172, 9.455, 9.462], [6.031, 9.374, 11.468], [8.423, 2.602, 13.963], [6.757, 6.808, 13.099], [3.637, 3.31, 10.493], [4.882, 7.172, 10.633], [0.199, 6.823, 6.417], [8.494, 9.266, 6.989], [4.538, 7.1, 5.939], [6.724, 8.22, 5.418], [6.288, 1.116, 12.651], [2.044, 4.69, 13.401], [7.877, 6.436, 7.052], [0.592, 8.653, 8.983], [2.121, 3.473, 10.984], [10.077, 9.801, 9.466], [9.005, 0.405, 9.963], [0.163, 6.962, 11.484], [5.255, 5.381, 16.287], [7.638, 0.006, 9.227], [7.819, 6.203, 12.108], [1.57, 1.325, 15.095], [3.407, 5.007, 6.919], [8.854, 4.558, 8.846], [0.474, 5.403, 11.355], [5.357, 8.448, 6.356], [8.613, 5.028, 12.956], [4.016, 9.436, 6.698], [3.887, 0.878, 13.689], [8.147, 7.855, 6.207], [7.968, 3.675, 6.588], [6.979, 1.038, 6.88], [7.304, 10.127, 7.701], [4.852, 1.862, 12.802], [5.487, 5.736, 10.282], [5.102, 3.245, 13.535], [4.506, 4.257, 7.834], [0.11, 7.644, 7.819], [5.345, 5.358, 8.748], [5.335, 5.536, 17.932], [3.329, 9.028, 8.147], [9.567, 7.525, 5.439], [6.842, 2.643, 7.216], [8.135, 3.243, 11.227], [7.708, 9.63, 13.704], [3.36, 8.785, 11.859], [7.121, 10.263, 12.359], [4.502, 4.642, 11.011], [0.924, 7.607, 12.774], [7.016, 5.656, 10.776], [1.218, 4.176, 12.143], [9.056, 7.191, 11.614], [4.262, 2.036, 11.262], [10.338, 3.644, 23.58], [3.348, 9.695, 17.885], [10.178, 7.859, 19.199], [10.336, 10.334, 22.055], [5.086, 9.216, 21.768], [7.834, 7.841, 17.665], [5.248, 6.714, 19.542], [5.086, 6.494, 21.568], [5.087, 3.965, 21.758], [6.834, 3.645, 23.578], [6.848, 7.92, 19.959], [8.586, 9.22, 21.762], [5.085, 1.571, 19.467], [6.836, 5.083, 22.049], [10.339, 6.45, 23.52], [10.334, 1.201, 23.532], [1.502, 0.213, 17.861], [1.585, 9.215, 21.763], [1.521, 5.446, 17.916], [3.36, 5.637, 19.789], [1.585, 7.742, 23.152], [10.364, 0.123, 19.906], [3.293, 4.11, 18.218], [8.587, 3.97, 21.766], [3.401, 9.894, 15.85], [1.723, 2.92, 17.81], [8.566, 2.751, 17.687], [6.727, 9.327, 18.451], [5.094, 1.244, 21.571], [8.586, 6.497, 21.566], [3.333, 8.89, 23.582], [6.915, 2.574, 19.662], [4.825, 8.262, 18.336], [8.542, 10.416, 18.007], [6.954, 3.958, 18.165], [1.586, 2.496, 23.157], [8.493, 6.725, 19.346], [5.086, 7.744, 23.155], [10.486, 4.156, 16.055], [5.448, 6.765, 15.542], [10.338, 5.081, 22.049], [3.337, 6.448, 23.524], [1.591, 6.492, 21.566], [10.334, 8.892, 23.579], [3.336, 10.329, 22.054], [10.39, 9.411, 17.873], [6.836, 6.451, 23.523], [6.837, 8.893, 23.581], [8.587, 1.249, 21.571], [1.558, 1.517, 19.437], [1.588, 3.962, 21.762], [8.586, 5.281, 17.951], [3.338, 3.642, 23.579], [3.337, 5.08, 22.049], [8.585, 7.747, 23.151], [5.088, 2.497, 23.153], [3.339, 1.2, 23.523], [8.654, 1.417, 19.405], [1.582, 1.242, 21.574], [6.84, 0.118, 19.984], [10.137, 8.931, 16.035], [6.836, 10.335, 22.056], [10.316, 4.082, 18.012], [10.335, 2.629, 19.534], [6.833, 5.318, 19.886], [8.587, 2.496, 23.157], [5.236, 0.236, 17.919], [10.31, 5.395, 19.887], [6.841, 1.202, 23.531], [3.343, 0.105, 19.804], [3.719, 4.789, 16.185], [1.404, 6.7, 19.438], [5.044, 3.027, 18.012], [9.947, 0.298, 14.202], [3.3, 2.69, 19.768], [4.331, 8.231, 15.225], [1.404, 2.918, 15.794], [3.102, 7.466, 14.133], [8.839, 3.5, 15.585], [6.505, 4.325, 16.072], [4.479, 5.538, 13.358], [7.813, 7.664, 15.125], [1.492, 6.008, 15.378], [1.82, 9.779, 13.699], [2.042, 8.183, 18.238], [6.607, 3.028, 14.53]]}, "structure_after_r2SCAN": {"cell_angstrom": [10.5, 10.5, 29.0], "elements": "O O O O O O Si Si O Si Si O Si Si O O O Si O O O O O Si O Si O O O O O O Si O O Si Si Si O Si O O O O Si O O O Si O O Si Si Si O Si O O O Si O Si O O O Si O O O Si O O O Hf O Hf O O Hf O O O O O Hf Hf O O O O O O Hf O Hf O O O O Hf O O O O O O Hf Hf Hf Hf O O Hf O O O Hf Hf O O O Hf O O O Hf Hf Hf O Hf O O O Hf Hf O O Hf O O O O O Hf O Sr O Li Li O Li O Sr Sr Sr O O Li", "tags": "01001011010111000000111110000110010111011001010100001110001000111111111121122112221212221211211211112221111212112222212221212222212112111211211111111111111111", "positions_angstrom": [[6.141, 8.973, 7.713], [10.486, 3.234, 12.502], [9.391, 1.949, 9.473], [10.166, 5.298, 6.667], [0.944, 7.76, 10.251], [6.963, 2.756, 8.826], [8.339, 3.201, 9.624], [2.322, 8.624, 13.034], [1.742, 6.793, 5.895], [4.668, 8.835, 10.87], [8.683, 5.002, 7.273], [8.559, 0.274, 11.524], [8.885, 3.57, 12.666], [2.636, 0.659, 14.529], [5.403, 3.307, 6.868], [3.148, 7.397, 8.072], [1.824, 9.548, 8.396], [3.17, 6.574, 6.667], [3.683, 3.306, 8.846], [4.172, 9.455, 9.462], [6.025, 9.48, 11.47], [8.399, 2.799, 13.987], [6.797, 6.941, 13.075], [3.637, 3.392, 10.489], [4.908, 7.244, 10.65], [0.199, 6.823, 6.417], [8.494, 9.266, 6.989], [4.538, 7.1, 5.939], [6.724, 8.22, 5.418], [6.323, 1.242, 12.638], [2.048, 4.802, 13.421], [7.877, 6.436, 7.052], [0.592, 8.653, 8.983], [2.128, 3.519, 11.023], [10.077, 9.801, 9.466], [9.008, 0.41, 9.952], [0.186, 7.062, 11.486], [5.222, 5.95, 16.208], [7.638, 0.006, 9.227], [7.831, 6.33, 12.065], [1.503, 1.69, 14.911], [3.407, 5.007, 6.919], [8.854, 4.558, 8.846], [0.518, 5.507, 11.392], [5.357, 8.448, 6.356], [8.649, 5.165, 12.889], [4.016, 9.436, 6.698], [3.888, 1.139, 13.623], [8.147, 7.855, 6.207], [7.968, 3.675, 6.588], [6.979, 1.038, 6.88], [7.304, 10.127, 7.701], [4.927, 2.053, 12.763], [5.481, 5.798, 10.271], [5.185, 3.457, 13.457], [4.506, 4.257, 7.834], [0.11, 7.644, 7.819], [5.345, 5.358, 8.748], [5.302, 6.17, 17.836], [3.329, 9.028, 8.147], [9.567, 7.525, 5.439], [6.842, 2.643, 7.216], [8.139, 3.298, 11.224], [7.709, 9.766, 13.699], [3.354, 8.908, 11.822], [7.117, 10.37, 12.349], [4.443, 4.759, 10.998], [0.908, 7.789, 12.77], [7.014, 5.735, 10.76], [1.233, 4.258, 12.168], [9.078, 7.295, 11.54], [4.346, 2.156, 11.223], [10.295, 4.361, 23.477], [3.311, 10.327, 17.801], [10.128, 8.5, 19.121], [10.293, 11.052, 21.952], [5.044, 9.933, 21.664], [7.767, 8.453, 17.574], [5.21, 7.378, 19.433], [5.043, 7.211, 21.465], [5.044, 4.682, 21.655], [6.791, 4.362, 23.474], [6.805, 8.598, 19.851], [8.543, 9.937, 21.659], [5.046, 2.228, 19.361], [6.793, 5.8, 21.945], [10.296, 7.168, 23.417], [10.291, 1.918, 23.428], [1.48, 0.873, 17.754], [1.542, 9.932, 21.66], [1.46, 6.084, 17.787], [3.314, 6.302, 19.683], [1.542, 8.459, 23.049], [10.336, 0.798, 19.811], [3.244, 4.747, 18.13], [8.544, 4.687, 21.663], [3.308, 10.298, 15.776], [1.697, 3.544, 17.702], [8.507, 3.363, 17.598], [6.687, 9.977, 18.33], [5.051, 1.961, 21.468], [8.543, 7.214, 21.462], [3.29, 9.608, 23.479], [6.884, 3.243, 19.582], [4.774, 8.905, 18.238], [8.529, 11.032, 17.922], [6.922, 4.604, 18.09], [1.543, 3.213, 23.053], [8.446, 7.38, 19.235], [5.043, 8.461, 23.052], [10.411, 4.615, 15.957], [5.456, 7.307, 15.445], [10.295, 5.798, 21.946], [3.294, 7.165, 23.421], [1.548, 7.209, 21.463], [10.292, 9.609, 23.476], [3.293, 11.046, 21.951], [10.399, 10.03, 17.804], [6.792, 7.168, 23.42], [6.794, 9.61, 23.477], [8.544, 1.966, 21.468], [1.526, 2.17, 19.334], [1.545, 4.68, 21.659], [8.56, 5.921, 17.831], [3.294, 4.359, 23.476], [3.294, 5.798, 21.946], [8.542, 8.464, 23.047], [5.045, 3.214, 23.05], [3.296, 1.917, 23.42], [8.61, 2.056, 19.298], [1.539, 1.96, 21.47], [6.79, 0.791, 19.862], [10.155, 9.435, 16.01], [6.794, 11.052, 21.952], [10.275, 4.703, 17.914], [10.292, 3.287, 19.427], [6.797, 5.996, 19.782], [8.544, 3.214, 23.054], [5.176, 0.89, 17.806], [10.258, 6.051, 19.79], [6.798, 1.919, 23.428], [3.306, 0.793, 19.712], [3.703, 5.342, 16.083], [1.353, 7.329, 19.336], [5.006, 3.677, 17.939], [9.898, 0.559, 14.068], [3.252, 3.373, 19.682], [4.27, 8.669, 15.18], [1.32, 3.28, 15.709], [3.077, 7.756, 14.13], [8.851, 3.725, 15.596], [6.463, 4.889, 15.988], [4.446, 5.754, 13.333], [7.841, 7.871, 15.125], [1.413, 6.358, 15.212], [1.798, 10.06, 13.58], [1.988, 8.867, 18.25], [6.6, 3.421, 14.572]]}, "run_times": ["melt and quench of 2 cells with the learned potential PET-MAD, 64 runs (158 atoms): 2,682 to 5,552 s each on 4 vCPUs (AMD EPYC, Intel Xeon).", "r²SCAN relaxation, 128 runs (158 atoms): 75 to 1,528 s each on 16 vCPUs (AMD EPYC, Intel Xeon).", "HSE06 single point, 4 runs (158 atoms): 374 to 922 s each on 16 vCPUs (AMD EPYC, Intel Xeon)."]}